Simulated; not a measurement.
{"formula": "Ca2MnScO6", "space_group": "P2_1/c", "property": "magnetic ground state among collinear orders", "method": {"name": "r²SCAN+U (U = 1.7 eV on Mn)", "program": "dft", "known_error": "On oxides and halides with a U in our tests, it told rightly whether a magnet has a net moment or is an antiferromagnet in 158 of 184, missed measured ordered moments by 0.3 μB on average, and gave an order to 10 of 11 that really have none. Its competing phases and elements may have used one too. Put on one zero, their energies agreed within 0.13 meV per atom in nine of ten, but about one magnetic run in fifty ended in another state."}, "notes": ["The moments are spins alone, and a site's is that within a sphere whose radius is about 0.4 of its atom's shortest bond.", "A label such as O1 counts that element's sites, in the structure's order.", "The polarisation is averaged over about 0.1 eV."], "caution": "Some of these results are doubtful; see the notes after them.", "structure": {"cell": {"a": 5.404, "b": 5.523, "c": 9.329, "beta": 125.16}, "sites": [["Ca", "4e", 0.2355, 0.0486, 0.7497], ["Mn", "2a", 0, 0, 0], ["Sc", "2d", 0.5, 0, 0.5], ["O", "4e", 0.1478, 0.2224, 0.4521], ["O", "4e", 0.2339, 0.7001, 0.456], ["O", "4e", 0.3262, 0.0226, 0.2371]], "relaxed_in": "r²SCAN+U (U = 1.7 eV on Mn)", "starting_structure": "a calculated one from the Alexandria database"}, "values": {"magnetic_order": "ferromagnetic", "kind_of_order_is_decided_in_this_method": true, "net_moment_μB_per_formula_unit": 2.0, "magnetisation_T": 0.2, "site_moments_μB": {"Mn": 2.49, "O1": -0.12, "O2": -0.14, "O3": -0.16}, "spin_polarisation_at_fermi_level_percent": 100, "whole_band_gap_of_the_insulating_spin_eV": 3.39, "list_of_orders": [{"order": "parallel spins", "energy_meV_per_magnetic_atom": 0}, {"order": "spins opposed in none of the Mn–Mn pairs at 5.40 Å, all at 5.42 Å and none at 5.52 Å", "energy_meV_per_magnetic_atom": 19.6}, {"order": "spins opposed in all of the Mn–Mn pairs at 5.40 Å, none at 5.42 Å and none at 5.52 Å", "energy_meV_per_magnetic_atom": 26}, {"order": "spins opposed in half of the Mn–Mn pairs at 5.40 Å, none at 5.42 Å and none at 5.52 Å", "energy_meV_per_magnetic_atom": 46}]}, "ground_state": {"method": "r²SCAN+U", "program": "dft", "energy_above_hull_meV_per_atom": 77}, "notes_on_the_results": {"notes": ["By their coarse meshes of k-points, the list's energies can be several meV off.", "This is the lowest state found from 15 collinear starts. The list's distances and energies, per Mn, are from rougher runs with fewer k-points, on the structure relaxed from parallel spins. With the two compared states relaxed and with the full k-points, the best other state lies 9.8 meV per Mn higher. The list leaves out further states, from +48 up.", "The electrons with a U may settle in several states, and this is the lowest that a search found in this cell.", "It is a half-metal, with its gap in the minority spin.", "The crystal comes out as a metal with its U, which suits insulators: a U favours moments, and an order of charges or orbitals that would open a gap can be missed."]}}